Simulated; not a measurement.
{"formula": "CaLa3Ag2", "space_group": "Pmc2_1", "property": "relaxed structure and formation energy", "method": {"name": "r²SCAN", "program": "dft", "known_error": "On alloys and other crystals with few anions or none in our tests, it missed measured formation enthalpies by 0.05 eV per atom and volumes by 1.5% on average. Its competing phases and elements may have used any of our builds. Put on one zero, their energies agreed within 0.13 meV per atom in nine of ten, but about one magnetic run in fifty ended in another state."}, "notes": ["A learned potential took the relaxation's first steps, and DFT finished it. No distortion of lower symmetry was looked for, except any that an order of spins or orbitals brings, so the crystal may be unstable against one.", "The hull is built from a list of measured and predicted phases of these elements, in the same method. Most of those were relaxed by a learned potential and then loosely by DFT, which in a few left the potential's cell as it was.", "In our tests the cohesive energies of 22 transition metals missed by 0.4 eV per atom on average, and a compound carries its elements' errors in proportion.", "The states at the Fermi level are averaged over about 0.1 eV.", "A label such as La1 counts that element's sites, in the structure's order.", "The formation energy is relative to fcc Ca, double hcp La and fcc Ag.", "Our list of phases has no other structure of this formula, so none was compared."], "structure": {"cell": {"a": 5.266, "b": 9.552, "c": 7.432}, "sites": [["Ca", "2a", 0, 0.067, 0], ["La", "2a", 0, 0.3377, 0.3586], ["La", "2b", 0.5, 0.1736, 0.6659], ["La", "2b", 0.5, 0.4228, 0.0218], ["Ag", "2a", 0, 0.3455, 0.7745], ["Ag", "2b", 0.5, 0.1438, 0.2532]], "relaxed_in": "r²SCAN", "before_relaxation": {"source": "a calculated one from the Alexandria database", "space_group": "Pmc2_1", "cell": {"a": 5.261, "b": 9.655, "c": 7.363}, "sites": [["Ca", "2a", 0, 0.0618, 0], ["La", "2a", 0, 0.3338, 0.358], ["La", "2b", 0.5, 0.1799, 0.6725], ["La", "2b", 0.5, 0.4273, 0.0339], ["Ag", "2a", 0, 0.3486, 0.7845], ["Ag", "2b", 0.5, 0.1391, 0.2531]]}}, "values": {"formation_energy_eV_per_atom": -0.178, "energy_above_hull_meV_per_atom": 23, "cohesive_energy_eV_per_atom": 3.45, "band_gap_eV": 0.0, "states_at_fermi_level_per_eV_per_atom": 1.08, "unenhanced_sommerfeld_coefficient_mJ_per_K2_per_mol_of_atoms": 2.56, "density_g_per_cm3": 5.97, "volume_Å3_per_atom": 31.15, "magnetic_order": "none", "dimensions_of_bonding": 3, "is_polar": true, "nearest_neighbours_Å": {"La–Ag": 3.08, "Ca–Ag": 3.14}, "neighbours": {"Ca": "5 Ag (1 at 3.14, 2 at 3.32 and 2 at 3.79 Å), 6 La (3 at 3.71, 2 at 3.76 and 1 at 4.01 Å) and 2 Ca at 3.93 Å", "La1": "4 Ag (2 at 3.09 and 2 at 3.31 Å), 6 La (2 at 3.69, 2 at 3.72 and 2 at 3.82 Å) and 2 Ca at 3.71 and 4.01 Å", "La2": "4 Ag (1 at 3.08, 1 at 3.10 and 2 at 3.21 Å), 4 La (1 at 3.56, 2 at 3.82 and 1 at 4.00 Å) and 4 Ca (2 at 3.71 and 2 at 3.76 Å)", "La3": "5 Ag (1 at 3.17, 2 at 3.29 and 2 at 3.92 Å) and 8 La at 3.56 to 4.00 Å", "Ag1": "8 La (6 at 3.09 to 3.29 and 2 at 3.92 Å) and 1 Ca at 3.14 Å", "Ag2": "5 La at 3.08 to 3.31 Å and 4 Ca (2 at 3.32 and 2 at 3.79 Å)"}, "lowest_mixture_of_other_formulas": [{"formula": "CaLaAg2", "space_group": "Fm-3m", "share_of_atoms": 0.667, "formation_energy_eV_per_atom": -0.302, "structure_is_from": "the Materials Project"}, {"formula": "La", "share_of_atoms": 0.333}], "energy_above_that_mixture_meV_per_atom": 23}, "notes_on_the_results": {"notes": ["No lower state came from starting with parallel or opposed spins."]}, "run_times": {"relaxation_and_ground_state": ["The learned potential PET-MAD, first guess at the structure, which DFT may not use (12 atoms): 15 s on 4 vCPUs (Intel Xeon).", "r²SCAN single point, 11 runs (12 atoms): from 23 s (90 k-points, light settings) to 1.9 min (90 k-points, spin-polarised, light settings) on 4 vCPUs, summing to 12 min.", "r²SCAN single point, 7 runs (12 atoms): from 20 s to 32 s (both of those: 90 k-points, spin-polarised, light settings) on 16 vCPUs, summing to 2.9 min.", "r²SCAN relaxation (12 atoms, 108 k-points, 7 steps): 27 s on 16 vCPUs (AMD EPYC).", "r²SCAN single point with band energies (12 atoms, 120 k-points, bands at 135 k-points): 29 s on 16 vCPUs (AMD EPYC).", "Together these used 1.8 vCPU-hours."]}}